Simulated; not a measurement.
{"formula": "Ba2ZrSnO6", "space_group": "Fm-3m", "property": "spin–orbit splittings at the band edges", "method": {"name": "r²SCAN with spin–orbit coupling", "program": "dft", "known_error": "In our tests on 11 semiconductors with no atom heavier than tellurium, r²SCAN's split-off energies were typically 5% under the measured ones (in Carrier and Wei, arXiv:cond-mat/0403409), while its gaps are usually too narrow, and its spin splittings have had only one test against measurement (Sakano et al., arXiv:1205.3005)."}, "notes": ["The bands, and so the gap, were made self-consistent with spin–orbit coupling, with no atom moved.", "The crystal has an inversion, which with time reversal keeps every level twofold, so no band's spins are split.", "The remaining notes are on the crystal's structure and ground state.", "The gap in r²SCAN is typically 20 to 30% too narrow, by our tests."], "structure": {"cell": {"a": 8.332}, "sites": [["Ba", "8c", 0.25, 0.25, 0.25], ["Zr", "4a", 0, 0, 0], ["Sn", "4b", 0.5, 0.5, 0.5], ["O", "24e", 0.2514, 0, 0]], "relaxed_in": "r²SCAN", "starting_structure": "a calculated one from the Materials Project"}, "values": {"r²SCAN_gap_without_the_coupling_eV": 4.79, "r²SCAN_gap_with_the_coupling_eV": 4.79, "valence_top_at": "Γ", "conduction_bottom_at": "X", "valence_split_off_energy_eV": 0.018, "valence_spin_splitting_meV": 0, "valence_spin_splitting_coefficient_α_eV_Å": 0, "conduction_spin_splitting_meV": 0, "conduction_spin_splitting_coefficient_α_eV_Å": 0}, "measured": ["Measured on BaZr0.5Sn0.5O3 (alloy, Pm-3m): band gap 4.2 eV (UV-vis diffuse reflectance at room temperature)."], "ground_state": {"method": "r²SCAN", "program": "dft", "energy_above_hull_meV_per_atom": 0, "magnetic_order": "none"}, "notes_on_the_results": {"notes": ["Without the coupling, the valence edge at Γ is a threefold level. With it, the edge there is fourfold, counting spins, and a twofold level lies 18 meV lower, which is the split-off energy.", "Without the coupling, the conduction edge isn't a threefold level that lies clear of the other bands, so it gets no split-off energy."]}, "run_times": {"this_property": ["r²SCAN+SOC single point with band energies (10 atoms, 4×4×4 k-mesh, with a search for the band edges over many further k-points): 7 s on 16 vCPUs (AMD EPYC)."]}}